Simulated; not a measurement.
{"formula": "CoZn4", "space_group": "I4/m", "property": "Bader charges", "method": {"name": "r²SCAN, with Bader's analysis of the density", "program": "our DFT code", "known_error": "In our tests on over 100 crystals, our DFT code's and VASP's mean charges of an element differed by 0.01 e in the median, and by about 0.3 e at most, in perchlorates, where our DFT code's match a calculation with all the electrons."}, "notes": ["A Bader charge is not an oxidation state: in a salt it's usually smaller, and in an alloy it also counts how the atoms share the space.", "Our own script averages the atoms' charges, and gives any maximum of the density on a bond between two like atoms of a non-metal or metalloid to those atoms.", "Electrons between the atoms, as in an electride, count as an atom's unless the density has a maximum there.", "The remaining notes are on the crystal's structure and ground state.", "r²SCAN puts the magnetic metals Cr, Fe and Co too low in energy beside many of their compounds, so one that has been made can seem unstable, most of all where that element is among its competing phases.", "r²SCAN can give a metal moments that are too large, or that the real one lacks, and can choose the wrong order."], "structure": {"cell": {"a": 6.089, "c": 3.496}, "sites": [["Co", "2a", 0, 0, 0], ["Zn", "8h", 0.2082, 0.4002, 0]], "relaxed_in": "r²SCAN", "starting_structure": "a calculated one from the Alexandria database"}, "values": {"mean_charges_e": {"Co": -0.21, "Zn": 0.05}, "mean_basin_volumes_Å3": {"Co": 13.2, "Zn": 12.9}}, "ground_state": {"method": "r²SCAN", "program": "our DFT code", "energy_above_hull_meV_per_atom": 40, "magnetic_order": "ferromagnetic"}, "run_times": {"this_property": ["Our DFT code, r²SCAN single point with Bader charges (5 atoms, 1,296 k-points, spin-polarised): 58 s on 4 vCPUs (AMD EPYC)."]}}